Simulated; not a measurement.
{"formula": "NpHTeI", "space_group": "R3m", "property": "Mössbauer parameters", "of": {"nucleus": "237Np"}, "method": {"name": "r²SCAN+rVV10", "program": "dft", "known_error": "In our tests its isomer shifts missed 6 measured ones by 6 mm/s on average, of a range of 92."}, "notes": ["The parameters are for atoms at rest. They are calculated with harder PAW data than usual. Velocities are for the γ ray of 59.54 keV. The coupling is eQVzz, for the ground level's tabulated quadrupole moment Q of +3886 mb (Stone, IAEA, INDC(NDS)-0833, 2021).", "The isomer shift is against NpAl₂, from the density at the nucleus by a straight line that is fitted to the measured shifts of 6 sites. So few sites, of which only one is in a metal, make the known error itself unsure. The one of Np(VI) was missed by 16 mm/s when it was left out of the fit. We haven't compared this nucleus's calculated couplings with measured ones.", "Spin–orbit coupling is left out, which can move the gradients at and beside Np, Te and I. In our tests it moved some heavy elements' by next to nothing, and Bi's in Bi₂Se₃ by over half.", "The gradients are those of the magnetic state, whose order, uneven filling of the orbitals or slight distortion can give a site a gradient or an asymmetry that the structure's symmetry forbids.", "The remaining notes are on the crystal's structure and ground state.", "A partly filled 5f shell has several states in r²SCAN, and a calculation can end in one that is up to 0.1 eV per atom above the lowest, with another gap and another ranking of the magnetic orders. In our tests, r²SCAN's volumes for metals with moments on uranium, plutonium or americium ran from 6% too small to 15% too large.", "The ground state's moments on neptunium are the spins alone, without the orbital moments that spin–orbit coupling brings. The real moments on neptunium, and their order, may be quite different, and in many such metals they vanish.", "DFT can miss strong correlation in the 5f bands of neptunium, so the real states at the Fermi level may be quite different.", "r²SCAN+rVV10 can give a metal moments that are too large, or that the real one lacks, and can choose the wrong order."], "caution": "The crystal's structure or ground state is in some doubt; see the notes after the results.", "values": {"sites": {"Np": {"isomer_shift_mm_per_s": 10, "quadrupole_coupling_mm_per_s": null}}}, "structure": {"cell": {"a": 3.973, "c": 23.093}, "sites": [["Np", "3a", 0, 0, 0], ["H", "3a", 0, 0, 0.33], ["Te", "3a", 0, 0, 0.7565], ["I", "3a", 0, 0, 0.5713]], "relaxed_in": "r²SCAN+rVV10", "starting_structure": "a calculated one from the Alexandria database"}, "ground_state": {"method": "r²SCAN+rVV10", "program": "dft", "energy_above_hull_meV_per_atom": 134, "magnetic_order": "ferromagnetic", "kind_of_order_is_decided_in_this_method": false}, "notes_on_the_results": {"notes": ["At Np the calculation gives a quadrupole coupling eQVzz of +25.20 mm/s, from Vzz = +12.9 along c and η = 0.00, with Vzz in 10²¹ V/m².", "No quadrupole coupling is given as a value, since the f shell may be partly filled, and this calculation can't be relied on for which of its orbitals are filled.", "No hyperfine field is given, since at Np it usually comes mostly from the 5f electrons' orbital moment, which needs spin–orbit coupling.", "The remaining notes are on the crystal's structure and ground state.", "The magnetic order is undecided, since an order that lay near or below parallel spins in rougher runs has no final run on this structure."]}, "run_times": {"this_property": ["r²SCAN+rVV10 single point with electric field gradients, with its SCF unconverged, 2 runs (16 atoms, spin-polarised, 800 eV cutoff): 69 min (252 k-points) and 4.3 h (432 k-points) on 16 vCPUs (Intel Xeon).", "r²SCAN+rVV10 single point with electric field gradients, 2 runs (16 atoms, spin-polarised, 800 eV cutoff): 57 min (252 k-points) and 73 min (432 k-points) on 32 vCPUs (Intel Xeon).", "Together these used 156 vCPU-hours."]}}